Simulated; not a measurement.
{"material": "Li(110) on Si₂N₂O(110) (sinoite structure)", "family": "metal films on ceramics with which they would react", "design": {"metal": "Li(110)", "substrate": "Si2N2O(110)"}, "interface": "Li(110) on Si₂N₂O(110) (sinoite structure)", "metal_structure": "bcc", "model": "A clean film on a clean face, at 0 K. It is strained to a common cell with at least six of its atoms to a layer, and never to a smaller one or a multiple of that, even where the two lattices match, so it usually meets the face at many different sites. The work of adhesion is the work to part them, or twice the metal's surface energy if that is less. The contact angle follows from it by the Young–Dupré equation.", "method": "r²SCAN+rVV10 with PAW at 450 eV, in the DFT code. The learned potential PET-MAD searched for the face's reconstruction and the film's placing, and DFT relaxed the lowest that it found, with the ceramic's lower half held and the film's outer layers rigid. There is no dipole correction. Each material's crystal and surface energy, and an insulator's band edges, were calculated once beforehand, and aren't among this design's timed runs.", "check_against_measurements": {"summary": "This method failed its check. On 45 pairs that would react, changes in the work of adhesion were 1.3 J/m² from those of liquid drops, mostly read at second hand, where 0.45 was allowed and predicting none gives 0.94. Under half of the large changes had the right sign. The drops' works were divided by 0.78, for temperature. A real drop lies on the products of its reaction, while this film lies on the unreacted crystal. The angle was not scored, and the height and any barrier are unchecked.", "properties": {}}, "work_of_adhesion_J_per_m2": 1.1, "work_to_part_J_per_m2": 2.22, "work_to_part_before_sides_relax_J_per_m2": 3.44, "work_to_part_by_PET_MAD_J_per_m2": 1.97, "given_back_as_sides_relax_J_per_m2": {"film": 0.21, "ceramic": 1.0}, "contact_angle_degrees": 0, "metal_surface_energy_J_per_m2": 0.55, "ceramic_surface_energy_mean_of_both_faces_J_per_m2": 2.17, "first_layer_above_highest_ceramic_atom_angstrom": 1.28, "first_layer_to_nearest_ceramic_atom": {"Li–N": {"least_angstrom": 1.92, "mean_angstrom": 2.27, "film_atoms": 6, "film_atoms_near_the_least": 5, "near_means_within_angstrom": 0.35}, "Li–Si": {"least_angstrom": 2.33, "mean_angstrom": 2.5, "film_atoms": 6, "film_atoms_near_the_least": 6, "near_means_within_angstrom": 0.35}, "Li–O": {"least_angstrom": 1.99, "mean_angstrom": 2.75, "film_atoms": 6, "film_atoms_near_the_least": 2, "near_means_within_angstrom": 0.35}}, "in_the_top_angstrom_of_a_cell_of_the_bare_face": "1 N, 1 Si and 1 O", "area_angstrom2": 50.5, "film_principal_strains": [0.0002, -0.0139], "angle_as_laid_between_film_shortest_in_plane_bond_and_face_shortest_repeat_degrees": 35.6, "k_mesh": [5, 3, 1], "electron_barrier_with_HSE06_edges_eV": 3.29, "ceramic_HSE06_gap_on_its_mesh_eV": 6.68, "barrier_range_over_the_middle_atoms_eV": 0.35, "barrier_definition": "The bulk's HSE06 conduction edge, lined up on the electrostatic potential at the slab's middle atoms, less the slab's r²SCAN+rVV10 Fermi level. The range is the span of those atoms' line-ups. That span is between single sites of a thin, relaxed slab, and isn't the mean's error. In 173 test designs the innermost atoms alone moved the mean by at most about 0.25 eV.", "bulk_HSE06_and_r2SCAN_edges_seconds_on_16_CPUs": 11, "crystals": ["Si₂N₂O is indexed in Cmc21, with a = 8.867 Å, b = 5.481 Å, c = 4.845 Å, as DFT relaxed it. It started from the Crystallography Open Database's entry 2000185, which PET-MAD relaxed first."], "structure_relaxed_by_PET_MAD": {"cell_angstrom": [[4.845, 0.0, 0.0], [0.0, 10.424, 0.0], [0.0, 0.0, 27.665]], "elements": ["N", "N", "Si", "Si", "O", "O", "N", "N", "Si", "Si", "Si", "Si", "N", "N", "O", "O", "Si", "Si", "N", "N", "N", "N", "Si", "Si", "O", "O", "N", "N", "Si", "Si", "Si", "Si", "N", "N", "O", "O", "Si", "Si", "N", "N", "Li", "Li", "Li", "Li", "Li", "Li", "Li", "Li", "Li", "Li", "Li", "Li", "Li", "Li", "Li", "Li", "Li", "Li", "Li", "Li", "Li", "Li", "Li", "Li"], "positions_angstrom": [[0.734, 3.495, 5.5], [0.734, 8.707, 5.5], [2.236, 3.856, 5.913], [2.236, 9.068, 5.913], [2.818, 0.126, 6.029], [2.818, 5.338, 6.029], [3.185, 2.692, 6.653], [3.185, 7.904, 6.653], [0.035, 2.925, 6.9], [0.035, 8.137, 6.9], [2.43, 1.242, 7.186], [2.43, 6.454, 7.186], [0.75, 1.427, 7.472], [0.75, 6.64, 7.472], [0.222, 4.005, 8.137], [0.222, 9.217, 8.137], [4.843, 0.339, 8.589], [4.843, 5.551, 8.589], [3.167, 0.718, 8.65], [3.167, 5.931, 8.65], [0.737, 0.548, 10.155], [0.748, 5.744, 10.134], [2.425, 0.899, 10.208], [2.424, 6.107, 10.178], [2.733, 2.387, 10.78], [2.638, 7.642, 10.646], [3.175, 5.047, 11.322], [3.151, 10.2, 11.318], [-0.018, 10.434, 11.603], [0.026, 5.176, 11.57], [2.492, 3.546, 11.91], [2.423, 8.715, 11.837], [0.788, 3.738, 12.122], [0.738, 8.987, 12.18], [0.176, 1.084, 12.862], [0.324, 6.261, 12.829], [4.866, 2.717, 13.343], [4.777, 7.876, 13.296], [3.259, 3.26, 13.395], [3.088, 8.138, 13.317], [4.435, 10.978, 14.646], [6.985, 13.235, 14.862], [4.265, 15.289, 14.436], [6.871, 16.885, 13.819], [3.79, 18.551, 15.437], [6.596, 9.257, 14.33], [4.2, 9.88, 17.474], [6.735, 11.269, 17.132], [4.468, 13.211, 16.948], [6.728, 15.15, 17.207], [4.204, 16.612, 17.376], [6.457, 18.449, 17.244], [4.333, 11.516, 19.708], [6.755, 13.253, 19.708], [4.333, 14.99, 19.708], [6.755, 16.728, 19.708], [4.333, 18.465, 19.708], [6.755, 9.778, 19.708], [4.333, 9.778, 22.165], [6.755, 11.516, 22.165], [4.333, 13.253, 22.165], [6.755, 14.99, 22.165], [4.333, 16.728, 22.165], [6.755, 18.465, 22.165]]}, "structure_relaxed_by_DFT": {"cell_angstrom": [[4.845, 0.0, 0.0], [0.0, 10.424, 0.0], [0.0, 0.0, 27.665]], "elements": ["N", "N", "Si", "Si", "O", "O", "N", "N", "Si", "Si", "Si", "Si", "N", "N", "O", "O", "Si", "Si", "N", "N", "N", "N", "Si", "Si", "O", "O", "N", "N", "Si", "Si", "Si", "Si", "N", "N", "O", "O", "Si", "Si", "N", "N", "Li", "Li", "Li", "Li", "Li", "Li", "Li", "Li", "Li", "Li", "Li", "Li", "Li", "Li", "Li", "Li", "Li", "Li", "Li", "Li", "Li", "Li", "Li", "Li"], "positions_angstrom": [[0.734, 3.495, 5.5], [0.734, 8.707, 5.5], [2.236, 3.856, 5.913], [2.236, 9.068, 5.913], [2.818, 0.126, 6.029], [2.818, 5.338, 6.029], [3.185, 2.692, 6.653], [3.185, 7.904, 6.653], [0.035, 2.925, 6.9], [0.035, 8.137, 6.9], [2.43, 1.242, 7.186], [2.43, 6.454, 7.186], [0.75, 1.427, 7.472], [0.75, 6.64, 7.472], [0.222, 4.005, 8.137], [0.222, 9.217, 8.137], [4.843, 0.339, 8.589], [4.843, 5.551, 8.589], [3.167, 0.718, 8.65], [3.167, 5.931, 8.65], [0.734, 0.555, 10.147], [0.748, 5.745, 10.124], [2.423, 0.902, 10.214], [2.424, 6.11, 10.186], [2.748, 2.391, 10.763], [2.657, 7.644, 10.64], [3.181, 5.035, 11.296], [3.148, 10.195, 11.303], [-0.022, 10.433, 11.602], [0.027, 5.176, 11.572], [2.485, 3.55, 11.897], [2.418, 8.715, 11.838], [0.78, 3.728, 12.088], [0.728, 8.979, 12.142], [0.164, 1.092, 12.844], [0.327, 6.282, 12.794], [4.873, 2.73, 13.347], [4.787, 7.88, 13.296], [3.249, 3.246, 13.38], [3.09, 8.147, 13.311], [4.507, 11.061, 14.716], [6.95, 13.247, 14.86], [4.174, 15.206, 14.595], [6.791, 16.954, 13.993], [3.89, 18.55, 15.428], [6.636, 9.245, 14.391], [4.224, 9.858, 17.502], [6.75, 11.283, 17.177], [4.435, 13.197, 16.971], [6.722, 15.115, 17.212], [4.194, 16.605, 17.418], [6.511, 18.421, 17.229], [4.321, 11.506, 19.715], [6.744, 13.244, 19.715], [4.321, 14.981, 19.715], [6.744, 16.718, 19.715], [4.321, 18.456, 19.715], [6.744, 9.769, 19.715], [4.321, 9.769, 22.172], [6.744, 11.506, 22.172], [4.321, 13.244, 22.172], [6.744, 14.981, 22.172], [4.321, 16.718, 22.172], [6.744, 18.456, 22.172]]}, "work_of_adhesion_is_capped": "The calculated work to part is larger than the metal's own work of cohesion, so the work of adhesion is the latter. The work to part is the interface's, and a margin of under about 0.1 J/m² doesn't settle which would break first.", "notes_on_the_results": {"warnings": ["By PET-MAD's energies of known phases, these two would react, by 0.29 eV an atom. This is their contact before any new phase has grown."]}, "run_times": ["search of a film's placings with PET-MAD (64 atoms): 59 s on 16 vCPUs (Intel Xeon).", "r²SCAN+rVV10 relaxation of a slab, 5 runs (24 to 64 atoms): 36 to 177 s each on 16 vCPUs (Intel Xeon).", "r²SCAN+rVV10 levels of a slab (64 atoms): 33 s on 16 vCPUs (Intel Xeon)."]}